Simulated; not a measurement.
{"formula": "MnInTeO6", "space_group": "Pc", "property": "electronic permittivity and Born charges", "method": {"name": "HSE06 perturbation theory, with the ions held, on the structure from r²SCAN+U (U = 1.7 eV on Mn), in its magnetic order", "program": "dft", "known_error": "In our tests of HSE06 on 15 magnetic insulators, beside four in which it gave no value or didn't finish, the electronic permittivity was typically 6% from the measured one, and no crystal's mean error was much over 10%, except in two compounds of Eu, whose values were 20 and 51% too high."}, "notes": ["The indices and the reflectance, at normal incidence, hold well below the gap and above the vibrations, and the polarisability is by Clausius and Mossotti's relation. A single permittivity is a mean over directions, and the single index and the reflectance follow from the mean electronic permittivity. The principal indices are listed lowest first, and the birefringence is their spread.", "Tensors have x along a and y in the plane of a and b, and a Born tensor is that of the atom at its site's listed position, with a row for each direction of the field. An element's sites are numbered in the structure's order.", "The structure's stability wasn't tested in HSE06.", "The values leave out spin–orbit coupling.", "The remaining notes are on the crystal's structure and ground state.", "In our tests on oxides, the gap in r²SCAN with a U missed measured ones by 0.5 eV on average, and was about as often too wide as too narrow.", "r²SCAN+U can choose the wrong magnetic order, or give one to a crystal that really has none.", "With a U, an order of the d orbitals can distort a crystal far more than it really does."], "caution": "Some of these results are doubtful; see the notes after them.", "structure": {"cell": {"a": 4.721, "b": 4.724, "c": 10.329, "beta": 115.04}, "sites": [["Mn", "2a", 0, 0.2396, 0], ["In", "2a", 0.3366, 0.2671, 0.3326], ["Te", "2a", 0.6701, 0.2392, 0.666], ["O", "2a", 0.016, 0.4121, 0.8322], ["O", "2a", 0.3342, 0.0458, 0.5136], ["O", "2a", 0.3824, 0.4753, 0.1626], ["O", "2a", 0.6484, 0.0468, 0.8238], ["O", "2a", 0.7286, 0.4389, 0.5169], ["O", "2a", 0.9615, 0.0546, 0.1574]], "relaxed_in": "r²SCAN+U (U = 1.7 eV on Mn)", "starting_structure": "a calculated one from the Alexandria database"}, "values": {"electronic_permittivity": 4.52, "refractive_index": 2.13, "principal_refractive_indices": [2.062, 2.071, 2.242], "birefringence": 0.18, "reflectance_below_the_gap": 0.13, "electronic_polarisability_Å3_per_formula_unit": 13.5, "electronic_permittivity_tensor": [[4.31, 0, -0.2], [0, 4.29, 0], [-0.2, 0, 4.97]], "born_charges_e": [{"site": "Mn", "mean": 3.74, "tensor": [[3.38, -0.5, -0.39], [-0.52, 3.38, -0.25], [-0.32, -0.27, 4.46]]}, {"site": "In", "mean": 3.55, "tensor": [[3.48, -0.37, -0.05], [-0.38, 3.47, -0.16], [0.04, 0.19, 3.71]]}, {"site": "Te", "mean": 5.68, "tensor": [[5.42, -0.81, -0.02], [-0.81, 5.4, -0.13], [-0.24, 0.62, 6.22]]}, {"site": "O1", "mean": -2.22, "tensor": [[-1.85, -0.65, 0.11], [-0.6, -1.77, 0.12], [0.25, 0.25, -3.05]]}, {"site": "O2", "mean": -2.17, "tensor": [[-2.13, -0.81, -0.35], [-0.85, -2.08, -0.17], [-0.5, -0.39, -2.29]]}, {"site": "O3", "mean": -2.06, "tensor": [[-2.17, -0.89, -0.01], [-0.89, -2.19, -0.04], [0.1, 0.09, -1.81]]}, {"site": "O4", "mean": -2.13, "tensor": [[-1.8, -0.44, 0.08], [-0.47, -1.89, 0.09], [-0.14, -0.18, -2.7]]}, {"site": "O5", "mean": -2.16, "tensor": [[-2.09, -0.85, 0.27], [-0.8, -2.14, 0.44], [0.35, 0.45, -2.24]]}, {"site": "O6", "mean": -2.24, "tensor": [[-2.23, -1.09, 0.37], [-1.06, -2.19, 0.31], [0.45, 0.44, -2.3]]}]}, "ground_state": {"method": "r²SCAN+U", "program": "dft", "energy_above_hull_meV_per_atom": 36, "magnetic_order": "antiferromagnetic", "kind_of_order_is_decided_in_this_method": false}, "notes_on_the_results": {"notes": ["Where the gap without exact exchange is narrow or closed, as it is here, HSE06's electronic permittivity can be far off.", "The remaining notes are on the crystal's structure and ground state.", "The crystal's relaxation began in space group P4_2nm with 18 atoms in the primitive cell, and didn't keep that symmetry.", "The magnetic order is undecided, since the lowest states are too close to rank with confidence.", "The gap depends on the order: in r²SCAN+U and on the same k-points, another state, with a net moment of 4.0 μB per formula unit, has a gap that is 0.05 eV narrower."]}, "run_times": {"this_property": ["HSE06 single point (18 atoms, 40 k-points, spin-polarised): 5.8 min on 16 vCPUs (Intel Xeon).", "HSE06 DFPT permittivity and Born charges with their ground state (18 atoms, 40 k-points, further k-points of its own for the field's response, spin-polarised): 8.1 min on 32 vCPUs (AMD EPYC).", "Together these used 5.9 vCPU-hours."]}}